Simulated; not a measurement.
{"material": "amorphous Y₀.₈Al₀.₂O₁.₅ on Si", "family": "amorphous insulators on silicon, germanium and other cubic channels", "design": {"channel": "Si", "host": "Y", "guest": "Al", "share": 0.2, "nitrogen": 0}, "what": "one periodic stack of amorphous Y₀.₈Al₀.₂O₁.₅ and Si(001), with two interfaces", "formula": "Al9Y37O85Si88", "method": "A stack is periodic, with two abrupt interfaces on Si(001), and has no native oxide, interlayer, hydrogen or fixed charge. The insulator has just enough extra anions to take the electrons of the faces' cut bonds. The insulator was melted and quenched between the faces by the learned potential PET-MAD, with every mass set to 25 u, under restraints that keep the channel whole, its back bonds free of anions, the anions apart and the film unpolarised. Then r²SCAN relaxed it for up to about eight steps at one k-point, with the channel's inner planes held, and lined up the two sides by the potentials at their atoms. The insulator's edges are medians over 6 cells of the glass alone, which PET-MAD quenched and r²SCAN relaxed. They are from PBE0 with 1/ε∞ of exact exchange, in one snapshot of PET-MAD's zero-point and 300 K vibrations. The channel's edges are HSE06's at r²SCAN's lattice, with the valence edge raised as spin–orbit coupling raises r²SCAN's. The code is our DFT code, but for the channel's lattice and spin–orbit shift and the glass's ε∞, which are VASP's.", "check_against_measurements": {"summary": "This method failed its check, against internal photoemission from one group on 12 channels and photoemission from seven groups on silicon. Between channels, a change in the insulator's conduction edge over the channel's valence edge was 0.68 eV off (root mean square), where 0.5 was allowed and predicting no change gives 0.70. A change of insulator was 0.69 eV off for electrons, against 0.64, and 0.87 for holes, against 0.92. Without silica, both were about twice as far off as predicting no change. Against internal photoemission, the conduction edges of insulators other than silica lay 0.5 eV too low on silicon, on average, and 0.5 eV too high on germanium. Barriers for holes were 0.7 eV too high on average, and Al₂O₃'s and HfO₂'s on silicon 0.9 to 2.3 eV too high. Nine of the alloy channels weren't compared, SiGe among them. The channel's gap, which the barrier for electrons subtracts, is unchecked, as are the density, the permittivity and the bonds.", "properties": {}}, "caveats": ["The potential feels no long-range field, and it sets where the ions near the interface end up, and so the interface's dipole. Melting eight pairs again in r²SCAN moved their mean barriers by up to 0.7 eV, and the standard errors leave that out.", "A stack has a gap if r²SCAN gives it over 0.3 eV at its one k-point. The others are averaged in, and the mean is unsound if they are the majority.", "By our own rule, a cell is partly crystallised if its cations' strongest Bragg peak is over half a perfect crystal's. Glassy ones have 0.15 to 0.4 of it, and some lie between.", "The hybrid's gaps of these glasses can miss those of real films by about 2 eV either way. Silica's is 9.9 eV against a measured 8.9 (Afanas'ev and Stesmans, 2000)."], "against_photoemission": "This very pair wasn't compared. In the check's Y₂O₃ on Si, the insulator's conduction edge over the channel's valence edge is 0.13 eV below the median of 2 series of measurements (whose values span 0.4 eV), and the barrier for holes is 0.14 eV below the median of 2 series of measurements (whose values span 0.8 eV). This design may miss by another amount.", "this_stack": {"electron_barrier_ev": 2.783, "hole_barrier_ev": 2.198, "r2scan_gap_at_one_k_point_ev": 0.017}, "mean_of_all_stacks": {"electron_barrier_ev": 2.044, "hole_barrier_ev": 2.935, "percent_with_a_gap": 80.0}, "partly_crystallised": false, "strongest_bragg_peak_of_the_cations": 0.2, "mean_atom_of_the_channel_faces": {"bonds_to_insulator_anions": 1.875, "bonds_to_insulator_cations": 0.0, "bonds_along_the_face": 0.125, "share_with_under_four_bonds": 0.0}, "largest_force_left_ev_angstrom": 0.105, "quench_ps": 13.8, "structure_from_learned_potential": {"lattice_angstrom": [[10.88, 0.0, 0.0], [0.0, 10.88, 0.0], [0.0, 0.0, 31.494]], "sites_fractional": [["Si", 0.9724, 0.9652, 0.4396], ["Si", 0.27, 0.256, 0.427], ["Si", 0.0151, 0.5222, 0.4352], ["Si", 0.2305, 0.7329, 0.4285], ["Si", 0.5198, 0.0256, 0.4271], ["Si", 0.7419, 0.2166, 0.4374], ["Si", 0.486, 0.4569, 0.4335], ["Si", 0.7539, 0.7656, 0.4388], ["Si", 0.1215, 0.3749, 0.3908], ["Si", 0.3802, 0.1269, 0.383], ["Si", 0.1178, 0.8754, 0.3897], ["Si", 0.3815, 0.6163, 0.392], ["Si", 0.6348, 0.3619, 0.3912], ["Si", 0.8784, 0.1133, 0.3924], ["Si", 0.6275, 0.8734, 0.3897], ["Si", 0.8682, 0.6273, 0.3934], ["Si", 0.9983, 0.2464, 0.3478], ["Si", 0.2471, 0.9975, 0.3454], ["Si", 0.9947, 0.7471, 0.3466], ["Si", 0.2496, 0.4994, 0.3467], ["Si", 0.5061, 0.254, 0.3436], ["Si", 0.751, 0.9983, 0.346], ["Si", 0.4999, 0.7476, 0.3473], ["Si", 0.7505, 0.4987, 0.3481], ["Si", 0.125, 0.125, 0.3023], ["Si", 0.375, 0.375, 0.3023], ["Si", 0.125, 0.625, 0.3023], ["Si", 0.375, 0.875, 0.3023], ["Si", 0.625, 0.125, 0.3023], ["Si", 0.875, 0.375, 0.3023], ["Si", 0.625, 0.625, 0.3023], ["Si", 0.875, 0.875, 0.3023], ["Si", 0.0, 0.0, 0.2591], ["Si", 0.25, 0.25, 0.2591], ["Si", 0.0, 0.5, 0.2591], ["Si", 0.25, 0.75, 0.2591], ["Si", 0.5, 0.0, 0.2591], ["Si", 0.75, 0.25, 0.2591], ["Si", 0.5, 0.5, 0.2591], ["Si", 0.75, 0.75, 0.2591], ["Si", 0.125, 0.375, 0.2159], ["Si", 0.375, 0.125, 0.2159], ["Si", 0.125, 0.875, 0.2159], ["Si", 0.375, 0.625, 0.2159], ["Si", 0.625, 0.375, 0.2159], ["Si", 0.875, 0.125, 0.2159], ["Si", 0.625, 0.875, 0.2159], ["Si", 0.875, 0.625, 0.2159], ["Si", 0.0, 0.25, 0.1727], ["Si", 0.25, 0.0, 0.1727], ["Si", 0.0, 0.75, 0.1727], ["Si", 0.25, 0.5, 0.1727], ["Si", 0.5, 0.25, 0.1727], ["Si", 0.75, 0.0, 0.1727], ["Si", 0.5, 0.75, 0.1727], ["Si", 0.75, 0.5, 0.1727], ["Si", 0.125, 0.125, 0.1295], ["Si", 0.375, 0.375, 0.1295], ["Si", 0.125, 0.625, 0.1295], ["Si", 0.375, 0.875, 0.1295], ["Si", 0.625, 0.125, 0.1295], ["Si", 0.875, 0.375, 0.1295], ["Si", 0.625, 0.625, 0.1295], ["Si", 0.875, 0.875, 0.1295], ["Si", 0.0004, 0.9999, 0.0858], ["Si", 0.2468, 0.2533, 0.0879], ["Si", 0.9991, 0.5032, 0.0835], ["Si", 0.2491, 0.7512, 0.0836], ["Si", 0.4985, 0.0024, 0.0858], ["Si", 0.7467, 0.2539, 0.0856], ["Si", 0.4951, 0.5071, 0.087], ["Si", 0.7522, 0.7494, 0.0862], ["Si", 0.1331, 0.3785, 0.0421], ["Si", 0.3723, 0.134, 0.0444], ["Si", 0.1286, 0.8819, 0.0396], ["Si", 0.3726, 0.6238, 0.0393], ["Si", 0.6228, 0.3884, 0.0443], ["Si", 0.8702, 0.124, 0.044], ["Si", 0.6304, 0.88, 0.0445], ["Si", 0.8743, 0.6308, 0.0389], ["Si", 0.012, 0.2368, 0.0042], ["Si", 0.2316, 0.0384, 0.9969], ["Si", 0.9831, 0.7786, 0.996], ["Si", 0.2983, 0.4518, 0.9965], ["Si", 0.4629, 0.2962, 0.0064], ["Si", 0.7661, 0.986, 0.9964], ["Si", 0.5173, 0.746, 0.0013], ["Si", 0.7203, 0.5287, 0.9958], ["O", 0.1306, 0.6224, 0.4426], ["O", 0.9963, 0.9895, 0.7044], ["Y", 0.4023, 0.364, 0.5273], ["Y", 0.7456, 0.0891, 0.6302], ["O", 0.6168, 0.21, 0.7547], ["O", 0.3898, 0.4154, 0.77], ["O", 0.1231, 0.2325, 0.6409], ["O", 0.7496, 0.0684, 0.553], ["Y", 0.4902, 0.0592, 0.9281], ["O", 0.1698, 0.3504, 0.8072], ["O", 0.8435, 0.1736, 0.8714], ["O", 0.2882, 0.0281, 0.6328], ["Y", 0.2279, 0.9322, 0.7994], ["O", 0.4686, 0.198, 0.8759], ["Y", 0.1721, 0.0894, 0.6908], ["O", 0.0294, 0.0033, 0.4859], ["O", 0.5904, 0.8478, 0.5666], ["O", 0.5667, 0.9289, 0.8865], ["Y", 0.6306, 0.7497, 0.7127], ["O", 0.6283, 0.9427, 0.7438], ["O", 0.5953, 0.649, 0.6124], ["O", 0.6658, 0.5133, 0.7041], ["O", 0.8415, 0.758, 0.5777], ["O", 0.8852, 0.3525, 0.8122], ["O", 0.6826, 0.3744, 0.8752], ["Y", 0.2661, 0.7366, 0.6953], ["O", 0.9423, 0.2982, 0.9662], ["Y", 0.6202, 0.7428, 0.907], ["O", 0.5546, 0.605, 0.8587], ["O", 0.2089, 0.4017, 0.5091], ["O", 0.228, 0.6502, 0.76], ["Y", 0.1824, 0.4444, 0.7412], ["O", 0.4982, 0.384, 0.6548], ["O", 0.4843, 0.821, 0.9593], ["O", 0.682, 0.7181, 0.4796], ["O", 0.3624, 0.1973, 0.7001], ["O", 0.2951, 0.5406, 0.6817], ["O", 0.7481, 0.4687, 0.9513], ["Y", 0.4552, 0.8867, 0.6204], ["Y", 0.9239, 0.5583, 0.5718], ["O", 0.7553, 0.4971, 0.5468], ["Al", 0.6962, 0.7762, 0.6021], ["O", 0.3001, 0.3503, 0.5921], ["O", 0.2094, 0.1761, 0.4654], ["Al", 0.6999, 0.0705, 0.7665], ["O", 0.8311, 0.7308, 0.714], ["Y", 0.4487, 0.0229, 0.7209], ["O", 0.5496, 0.6932, 0.7756], ["Y", 0.5626, 0.0141, 0.5268], ["O", 0.1897, 0.098, 0.8399], ["Y", 0.859, 0.5442, 0.7275], ["Y", 0.988, 0.7537, 0.8884], ["O", 0.6172, 0.6392, 0.9832], ["Y", 0.1755, 0.4487, 0.8806], ["O", 0.8449, 0.1867, 0.6844], ["Al", 0.9343, 0.1245, 0.7254], ["O", 0.7074, 0.8617, 0.6489], ["O", 0.7016, 0.0319, 0.9532], ["Y", 0.7035, 0.2957, 0.5441], ["Y", 0.0514, 0.293, 0.5022], ["O", 0.3794, 0.3496, 0.4454], ["O", 0.4543, 0.8261, 0.6871], ["Y", 0.9145, 0.9398, 0.5531], ["O", 0.8543, 0.1126, 0.7724], ["Y", 0.5226, 0.3693, 0.7235], ["Y", 0.0259, 0.2146, 0.814], ["Y", 0.1143, 0.0947, 0.9058], ["O", 0.442, 0.981, 0.4685], ["Al", 0.1166, 0.6705, 0.8009], ["O", 0.0983, 0.768, 0.6531], ["O", 0.0662, 0.8121, 0.8183], ["Y", 0.6725, 0.4662, 0.6303], ["Y", 0.3835, 0.5334, 0.618], ["O", 0.3593, 0.8092, 0.8241], ["Al", 0.1606, 0.7631, 0.602], ["O", 0.6299, 0.1137, 0.4503], ["O", 0.8112, 0.2619, 0.4802], ["O", 0.8638, 0.8658, 0.4536], ["O", 0.1129, 0.1319, 0.985], ["O", 0.5461, 0.4253, 0.5724], ["Y", 0.5342, 0.9025, 0.8166], ["O", 0.8689, 0.5176, 0.6356], ["O", 0.1944, 0.615, 0.8461], ["Y", 0.5078, 0.385, 0.9024], ["O", 0.3633, 0.4212, 0.8584], ["O", 0.9554, 0.5342, 0.8731], ["Y", 0.9205, 0.8468, 0.6669], ["O", 0.3604, 0.9862, 0.5526], ["O", 0.5351, 0.4796, 0.4811], ["O", 0.543, 0.0682, 0.6421], ["O", 0.985, 0.4835, 0.4838], ["O", 0.2824, 0.4607, 0.9457], ["O", 0.2589, 0.9364, 0.7275], ["Y", 0.5909, 0.6086, 0.5331], ["Al", 0.9059, 0.5077, 0.8206], ["Y", 0.2089, 0.5994, 0.5134], ["O", 0.0674, 0.2806, 0.8871], ["O", 0.2868, 0.0261, 0.9489], ["O", 0.5048, 0.2522, 0.9593], ["O", 0.0094, 0.5633, 0.7816], ["Al", 0.1534, 0.2824, 0.5894], ["O", 0.0758, 0.1934, 0.7421], ["Al", 0.6569, 0.6549, 0.8162], ["O", 0.6728, 0.0544, 0.8215], ["Y", 0.3467, 0.242, 0.8188], ["O", 0.1611, 0.1504, 0.5551], ["O", 0.9167, 0.993, 0.6159], ["Y", 0.7139, 0.2534, 0.8252], ["Y", 0.4127, 0.2166, 0.6336], ["O", 0.3151, 0.7385, 0.6173], ["O", 0.7026, 0.7963, 0.8362], ["O", 0.2583, 0.7851, 0.4763], ["O", 0.7589, 0.2848, 0.6105], ["Y", 0.9468, 0.3309, 0.6495], ["O", 0.404, 0.0538, 0.7881], ["O", 0.0179, 0.358, 0.5715], ["Y", 0.383, 0.6008, 0.8151], ["O", 0.1088, 0.6445, 0.5688], ["O", 0.8062, 0.7873, 0.9104], ["Al", 0.2247, 0.0224, 0.5825], ["O", 0.0112, 0.4318, 0.7045], ["Y", 0.7825, 0.9803, 0.8794], ["Y", 0.8679, 0.3567, 0.9058], ["O", 0.8801, 0.8887, 0.9895], ["O", 0.3814, 0.5783, 0.5435], ["O", 0.77, 0.5601, 0.7964], ["O", 0.9878, 0.9569, 0.8921], ["O", 0.1298, 0.8967, 0.5692], ["O", 0.5219, 0.2031, 0.5366], ["Y", 0.2469, 0.9856, 0.4935], ["O", 0.0472, 0.7257, 0.9545]]}, "structure_after_r2scan": {"lattice_angstrom": [[10.88, 0.0, 0.0], [0.0, 10.88, 0.0], [0.0, 0.0, 31.494]], "sites_fractional": [["Si", 0.9724, 0.9696, 0.4378], ["Si", 0.2695, 0.2613, 0.4275], ["Si", 0.015, 0.5233, 0.4327], ["Si", 0.2275, 0.7358, 0.4271], ["Si", 0.5201, 0.0292, 0.4294], ["Si", 0.7427, 0.2221, 0.4366], ["Si", 0.4838, 0.4648, 0.433], ["Si", 0.7543, 0.7694, 0.4372], ["Si", 0.1222, 0.3766, 0.3892], ["Si", 0.38, 0.1284, 0.3839], ["Si", 0.1172, 0.879, 0.3882], ["Si", 0.3798, 0.6205, 0.391], ["Si", 0.6336, 0.3673, 0.3912], ["Si", 0.8783, 0.1176, 0.3912], ["Si", 0.6241, 0.8767, 0.3895], ["Si", 0.8674, 0.629, 0.3917], ["Si", 0.9992, 0.2473, 0.347], ["Si", 0.2488, 0.9997, 0.3454], ["Si", 0.9948, 0.748, 0.3461], ["Si", 0.2507, 0.5007, 0.3463], ["Si", 0.5066, 0.2547, 0.3443], ["Si", 0.7504, 0.9993, 0.3462], ["Si", 0.5003, 0.7493, 0.3469], ["Si", 0.7501, 0.4996, 0.3473], ["Si", 0.125, 0.125, 0.3023], ["Si", 0.375, 0.375, 0.3023], ["Si", 0.125, 0.625, 0.3023], ["Si", 0.375, 0.875, 0.3023], ["Si", 0.625, 0.125, 0.3023], ["Si", 0.875, 0.375, 0.3023], ["Si", 0.625, 0.625, 0.3023], ["Si", 0.875, 0.875, 0.3023], ["Si", 0.0, 0.0, 0.2591], ["Si", 0.25, 0.25, 0.2591], ["Si", 0.0, 0.5, 0.2591], ["Si", 0.25, 0.75, 0.2591], ["Si", 0.5, 0.0, 0.2591], ["Si", 0.75, 0.25, 0.2591], ["Si", 0.5, 0.5, 0.2591], ["Si", 0.75, 0.75, 0.2591], ["Si", 0.125, 0.375, 0.2159], ["Si", 0.375, 0.125, 0.2159], ["Si", 0.125, 0.875, 0.2159], ["Si", 0.375, 0.625, 0.2159], ["Si", 0.625, 0.375, 0.2159], ["Si", 0.875, 0.125, 0.2159], ["Si", 0.625, 0.875, 0.2159], ["Si", 0.875, 0.625, 0.2159], ["Si", 0.0, 0.25, 0.1727], ["Si", 0.25, 0.0, 0.1727], ["Si", 0.0, 0.75, 0.1727], ["Si", 0.25, 0.5, 0.1727], ["Si", 0.5, 0.25, 0.1727], ["Si", 0.75, 0.0, 0.1727], ["Si", 0.5, 0.75, 0.1727], ["Si", 0.75, 0.5, 0.1727], ["Si", 0.125, 0.125, 0.1295], ["Si", 0.375, 0.375, 0.1295], ["Si", 0.125, 0.625, 0.1295], ["Si", 0.375, 0.875, 0.1295], ["Si", 0.625, 0.125, 0.1295], ["Si", 0.875, 0.375, 0.1295], ["Si", 0.625, 0.625, 0.1295], ["Si", 0.875, 0.875, 0.1295], ["Si", 0.9999, 0.9984, 0.0858], ["Si", 0.2438, 0.2529, 0.0874], ["Si", 0.0013, 0.5004, 0.0836], ["Si", 0.2509, 0.7477, 0.0841], ["Si", 0.4997, 0.9996, 0.0863], ["Si", 0.748, 0.2522, 0.0859], ["Si", 0.4987, 0.504, 0.0871], ["Si", 0.7523, 0.7503, 0.0873], ["Si", 0.128, 0.3744, 0.0389], ["Si", 0.3689, 0.1266, 0.0463], ["Si", 0.1278, 0.8762, 0.0412], ["Si", 0.3736, 0.618, 0.0399], ["Si", 0.6254, 0.3835, 0.0441], ["Si", 0.8672, 0.1206, 0.0437], ["Si", 0.6287, 0.8746, 0.0447], ["Si", 0.8751, 0.631, 0.042], ["Si", 0.0103, 0.2239, 0.0015], ["Si", 0.2315, 0.0267, 0.9982], ["Si", 0.982, 0.7738, 0.997], ["Si", 0.3041, 0.444, 0.9983], ["Si", 0.4624, 0.2861, 0.0091], ["Si", 0.7645, 0.9785, 0.9966], ["Si", 0.5206, 0.7352, 0.0017], ["Si", 0.7295, 0.5273, 0.9985], ["O", 0.1275, 0.6258, 0.4408], ["O", 0.9762, 0.9986, 0.7016], ["Y", 0.3981, 0.38, 0.5265], ["Y", 0.7363, 0.1048, 0.6249], ["O", 0.6035, 0.2212, 0.7619], ["O", 0.3858, 0.4427, 0.7648], ["O", 0.1213, 0.2461, 0.6418], ["O", 0.746, 0.0752, 0.5511], ["Y", 0.4809, 0.0413, 0.9317], ["O", 0.1726, 0.3464, 0.7997], ["O", 0.8599, 0.1666, 0.8723], ["O", 0.2758, 0.0348, 0.6325], ["Y", 0.2102, 0.9327, 0.8033], ["O", 0.4451, 0.183, 0.8803], ["Y", 0.1546, 0.0923, 0.6906], ["O", 0.0275, 0.009, 0.4839], ["O", 0.5794, 0.8418, 0.5635], ["O", 0.559, 0.9183, 0.8873], ["Y", 0.6179, 0.7661, 0.7104], ["O", 0.6141, 0.9555, 0.744], ["O", 0.587, 0.6645, 0.6195], ["O", 0.6625, 0.5108, 0.704], ["O", 0.8365, 0.7742, 0.5839], ["O", 0.8735, 0.361, 0.8192], ["O", 0.6718, 0.36, 0.8835], ["Y", 0.2517, 0.7491, 0.6943], ["O", 0.952, 0.2524, 0.956], ["Y", 0.6129, 0.7327, 0.9069], ["O", 0.555, 0.6126, 0.8536], ["O", 0.2043, 0.4129, 0.5067], ["O", 0.2179, 0.6607, 0.7574], ["Y", 0.179, 0.4558, 0.7387], ["O", 0.4885, 0.389, 0.6547], ["O", 0.4836, 0.809, 0.9598], ["O", 0.683, 0.724, 0.4779], ["O", 0.3631, 0.1944, 0.7002], ["O", 0.28, 0.5555, 0.6777], ["O", 0.7893, 0.4705, 0.9576], ["Y", 0.4448, 0.8967, 0.619], ["Y", 0.9158, 0.5725, 0.576], ["O", 0.7498, 0.5228, 0.5466], ["Al", 0.6838, 0.7892, 0.603], ["O", 0.2953, 0.3604, 0.5909], ["O", 0.2093, 0.1837, 0.4662], ["Al", 0.6852, 0.0792, 0.7689], ["O", 0.8147, 0.7425, 0.7077], ["Y", 0.425, 0.0239, 0.7277], ["O", 0.5489, 0.7086, 0.7734], ["Y", 0.5509, 0.038, 0.5348], ["O", 0.1635, 0.1037, 0.8402], ["Y", 0.8528, 0.5575, 0.7243], ["Y", 0.9781, 0.7521, 0.8901], ["O", 0.6203, 0.6279, 0.9831], ["Y", 0.1809, 0.4616, 0.8834], ["O", 0.8256, 0.1984, 0.6828], ["Al", 0.9137, 0.1321, 0.7234], ["O", 0.6862, 0.8923, 0.6459], ["O", 0.6979, 0.023, 0.9537], ["Y", 0.6993, 0.3231, 0.541], ["Y", 0.0488, 0.2994, 0.5031], ["O", 0.3776, 0.3579, 0.4439], ["O", 0.4384, 0.8454, 0.6866], ["Y", 0.9076, 0.9517, 0.5519], ["O", 0.8395, 0.1235, 0.7718], ["Y", 0.5197, 0.3729, 0.7242], ["Y", 0.0197, 0.2272, 0.8098], ["Y", 0.058, 0.1172, 0.9058], ["O", 0.4454, 0.9888, 0.4715], ["Al", 0.1124, 0.6699, 0.8003], ["O", 0.0874, 0.784, 0.6512], ["O", 0.0567, 0.8063, 0.8202], ["Y", 0.6631, 0.4753, 0.6318], ["Y", 0.3768, 0.5461, 0.6175], ["O", 0.3501, 0.8096, 0.8222], ["Al", 0.1518, 0.7758, 0.6005], ["O", 0.6338, 0.1181, 0.4469], ["O", 0.8112, 0.2683, 0.4792], ["O", 0.8659, 0.8677, 0.4503], ["O", 0.1147, 0.1196, 0.9867], ["O", 0.5408, 0.4446, 0.5716], ["Y", 0.5256, 0.9017, 0.8186], ["O", 0.8597, 0.5269, 0.6385], ["O", 0.1979, 0.6114, 0.8428], ["Y", 0.4879, 0.3618, 0.9061], ["O", 0.3604, 0.4163, 0.8577], ["O", 0.9481, 0.5477, 0.8717], ["Y", 0.9059, 0.8593, 0.6618], ["O", 0.3454, 0.0013, 0.5516], ["O", 0.5303, 0.4955, 0.4801], ["O", 0.531, 0.0885, 0.6113], ["O", 0.9782, 0.4814, 0.4798], ["O", 0.2989, 0.4531, 0.9465], ["O", 0.2373, 0.9442, 0.7306], ["Y", 0.5814, 0.6294, 0.5322], ["Al", 0.9009, 0.5169, 0.8194], ["Y", 0.2009, 0.6095, 0.5133], ["O", 0.0649, 0.3067, 0.882], ["O", 0.2892, 0.006, 0.9521], ["O", 0.5004, 0.235, 0.9624], ["O", 0.0072, 0.5618, 0.7803], ["Al", 0.1462, 0.2973, 0.5902], ["O", 0.0555, 0.2017, 0.7378], ["Al", 0.6582, 0.667, 0.813], ["O", 0.6634, 0.0576, 0.8241], ["Y", 0.33, 0.2332, 0.8228], ["O", 0.1473, 0.1652, 0.556], ["O", 0.9124, 0.0143, 0.6134], ["Y", 0.71, 0.253, 0.8297], ["Y", 0.3967, 0.2252, 0.6333], ["O", 0.3058, 0.7507, 0.6149], ["O", 0.7071, 0.8048, 0.8347], ["O", 0.2554, 0.7901, 0.4745], ["O", 0.7554, 0.3012, 0.6069], ["Y", 0.9395, 0.339, 0.6504], ["O", 0.3883, 0.0531, 0.7933], ["O", 0.0141, 0.3759, 0.572], ["Y", 0.3838, 0.6022, 0.8119], ["O", 0.0978, 0.6581, 0.5675], ["O", 0.7951, 0.7817, 0.9124], ["Al", 0.2111, 0.035, 0.5821], ["O", 0.0047, 0.4423, 0.7034], ["Y", 0.7733, 0.9725, 0.8798], ["Y", 0.8691, 0.3666, 0.9041], ["O", 0.8809, 0.8846, 0.9899], ["O", 0.3727, 0.5922, 0.5425], ["O", 0.7692, 0.5702, 0.7932], ["O", 0.9728, 0.9497, 0.894], ["O", 0.1202, 0.9079, 0.5674], ["O", 0.5275, 0.2303, 0.5248], ["Y", 0.245, 0.99, 0.4927], ["O", 0.0425, 0.7167, 0.9556]]}, "definitions": "The barrier for holes is the channel's valence edge less the insulator's, and that for electrons is the insulator's conduction edge less the channel's. By our own rule, the glass's valence edge passes over one filled level for every 20 anions, which in oxides usually puts it 0.2 to 0.7 eV under the highest, and with nitrogen can put it further. Its conduction edge passes over up to as many empty levels that are spread over fewer than ten atoms.", "run_times": ["r²SCAN and HSE06 on the channel's crystal in our DFT code (8 atoms): 26 s on 16 vCPUs (Intel Xeon).", "melt, quench and vibrations of the glass with PET-MAD, 6 runs (100 atoms): 1,628 to 1,835 s each on 4 vCPUs (AMD EPYC, Intel Xeon).", "r²SCAN relaxation of the glass in our DFT code, 6 runs (100 atoms): 88 to 340 s each on 16 vCPUs (AMD EPYC, Intel Xeon).", "levels of the glass in our DFT code, once with HSE06 and twice with dielectric-dependent PBE0, 6 runs (100 atoms): 212 to 380 s each on 16 vCPUs (AMD EPYC, Intel Xeon).", "melt and quench of the insulator on the channel with PET-MAD, 10 runs (219 atoms): 498 to 783 s each on 16 vCPUs (Intel Xeon).", "r²SCAN relaxation of the stack in our DFT code, 10 runs (219 atoms): 92 to 165 s each on 16 vCPUs (AMD EPYC, Intel Xeon)."]}